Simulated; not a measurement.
{"formula": "K5Na(S2O6)2Cl2", "space_group": "P4/mnc", "property": "electronic permittivity and Born charges", "method": {"name": "HSE06 perturbation theory, with the ions held, on the structure from r²SCAN", "program": "dft", "known_error": "In our tests of HSE06 on 19 crystals without moments, the electronic permittivity was typically 2% from the measured one, and at worst 35% too low."}, "notes": ["The indices and the reflectance, at normal incidence, hold well below the gap and above the vibrations, and the polarisability is by Clausius and Mossotti's relation. A single permittivity is a mean over directions, and the single index and the reflectance follow from the mean electronic permittivity. The principal indices are listed lowest first, and the birefringence is their spread.", "Tensors have x along a and y in the plane of a and b, and a Born tensor is that of the atom at its site's listed position, with a row for each direction of the field. An element's sites are numbered in the structure's order.", "The remaining notes are on the crystal's structure and ground state.", "The gap in r²SCAN is typically 20 to 30% too narrow, by our tests."], "caution": "Some of these results are doubtful; see the notes after them.", "values": {"electronic_permittivity": 2.3, "refractive_index": 1.52, "principal_refractive_indices": [1.505, 1.521, 1.521], "birefringence": 0.016, "reflectance_below_the_gap": 0.042, "electronic_polarisability_Å3_per_formula_unit": 30.2, "electronic_permittivity_tensor": [[2.31, 0, 0], [0, 2.31, 0], [0, 0, 2.26]], "born_charges_e": [{"site": "K1", "mean": 1.19, "tensor": [[1.2, -0.06, 0], [0.06, 1.2, 0], [0, 0, 1.17]]}, {"site": "K2", "mean": 1.21, "tensor": [[1.19, 0.03, -0.02], [0.03, 1.19, 0.02], [0.04, -0.04, 1.26]]}, {"site": "Na", "mean": 1.17, "tensor": [[1.17, 0.09, 0], [-0.09, 1.17, 0], [0, 0, 1.16]]}, {"site": "S", "mean": 2.72, "tensor": [[2.69, 0.16, 0], [0.03, 2.7, 0], [0, 0, 2.76]]}, {"site": "Cl", "mean": -1.09, "tensor": [[-1.09, 0.04, 0], [-0.04, -1.09, 0], [0, 0, -1.09]]}, {"site": "O1", "mean": -1.32, "tensor": [[-1.91, -0.59, 0], [-0.33, -1.18, 0], [0, 0, -0.88]]}, {"site": "O2", "mean": -1.32, "tensor": [[-1.0, 0.19, -0.15], [0.11, -1.38, 0.65], [-0.02, 0.56, -1.59]]}]}, "structure": {"cell": {"a": 8.511, "c": 11.563}, "sites": [["K", "2a", 0, 0, 0], ["K", "8g", 0.1843, 0.6843, 0.25], ["Na", "2b", 0, 0, 0.5], ["S", "8h", 0.1039, 0.4288, 0], ["Cl", "4e", 0, 0, 0.2644], ["O", "8h", 0.2299, 0.5451, 0], ["O", "16i", 0.0926, 0.3355, 0.1058]], "relaxed_in": "r²SCAN", "starting_structure": "a calculated one from the Materials Project"}, "ground_state": {"method": "r²SCAN", "program": "dft", "energy_above_hull_meV_per_atom": 18, "magnetic_order": "none"}, "notes_on_the_results": {"notes": ["The structure's stability wasn't tested in HSE06. In r²SCAN a vibration at Γ is imaginary, at 44i cm⁻¹."]}, "run_times": {"this_property": ["HSE06 single point (48 atoms, 4 k-points): 34 s on 16 vCPUs (Intel Xeon).", "HSE06 DFPT permittivity and Born charges with their ground state (48 atoms, 4 k-points, further k-points of its own for the field's response): 2.5 min on 32 vCPUs (Intel Xeon).", "Together these used 90 vCPU-minutes."]}}